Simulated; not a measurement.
{"formula": "Ru2ZnAl3", "space_group": "P4/mmm", "property": "orbital make-up of the electronic states", "method": {"name": "r²SCAN, with Löwdin's projections of the states", "program": "our DFT code", "known_error": "In our tests on 61 crystals, our DFT code and VASP agreed within 0.05 eV on a centre and 1 point on a share nine times in ten, but another choice of orbitals often changes a share by 10 to 60% of itself, and typically moves a centre by 0.1 eV, or by 0.3 for an early metal's d and 0.7 for a metal's p."}, "notes": ["Our DFT code projects the states on free atoms' orbitals, made orthogonal by Löwdin's method, and our own script averages over energy, so counts and shares are approximate.", "A shell's centre is the mean energy of the middle 80% of its filled states, over all its element's atoms, and its marks are the means around their 10% and 90% points. Its count includes its share of the bonds, so a formally empty shell has one too.", "In our tests against measurement (in arXiv:1505.05245 and arXiv:2007.11150), r²SCAN put the d states of Zn and Cd 1.6 to 3.2 eV too high.", "Energies are from the Fermi level, and states are counted down to −12 eV, or −17 for Zn 3d and Al 3p. A shell may have gaps between its marks, so its centre is a mean and needn't be a level. Weight in a distant band can pull a mark far out, and the centre too.", "Densities of states are of both spins, and are converged to about 5%, except beside narrow peaks and in dips. Those at the Fermi level are averaged over about 0.1 eV, so beside a steep edge they take in its tail.", "The rest of the states lies in shells that aren't named, such as most elements' outer s, or in no orbital, as between the atoms. Most metals' empty p shells aren't projected on, so their neighbours' counts and shares take in part of that weight."], "values": {"filled_shells": {"Ru 4d": {"electrons_per_atom": 7.7, "centre_eV": -2.47, "lower_mark_eV": -5.0, "upper_mark_eV": -0.9}, "Zn 3d": {"electrons_per_atom": 9.9, "centre_eV": -7.99, "lower_mark_eV": -8.4, "upper_mark_eV": -7.5}, "Al 3p": {"electrons_per_atom": 2.2, "centre_eV": -4.13, "lower_mark_eV": -8.1, "upper_mark_eV": -1.1}}, "states_at_the_fermi_level_per_eV_per_atom": 0.24, "mean_states_per_eV_per_atom_in_ranges_from_the_fermi_level": {"−1.5 to 0 eV": 0.64, "−0.3 to 0 eV": 0.25, "0 to 0.3 eV": 0.3, "0 to 1.5 eV": 0.24}, "shares_at_the_fermi_level_percent": {"Ru 4d": 41, "Al 3p": 37, "Zn 3d": 1, "the rest": 21}, "states_at_the_fermi_level_per_eV_per_atom_of_its_element": {"Ru 4d": 0.29, "Zn 3d": 0.016, "Al 3p": 0.18}}, "structure": {"cell": {"a": 3.101, "c": 8.515}, "sites": [["Ru", "2g", 0, 0, 0.3243], ["Zn", "1a", 0, 0, 0], ["Al", "1d", 0.5, 0.5, 0.5], ["Al", "2h", 0.5, 0.5, 0.1791]], "relaxed_in": "r²SCAN", "starting_structure": "a calculated one from the Alexandria database"}, "ground_state": {"method": "r²SCAN", "program": "our DFT code", "energy_above_hull_meV_per_atom": 64, "magnetic_order": "none"}, "notes_on_the_results": {"notes": ["Within 1.5 eV of the Fermi level the density of states, per eV and atom and averaged over about 0.1 eV, is highest (0.99) at the lower end of that range. Within 1.5 eV of the Fermi level it is lowest (0.11) at +0.85 eV."]}, "run_times": {"this_property": ["Our DFT code, r²SCAN single point with density of states (6 atoms, 484 k-points, 3,528-point k-mesh for the density of states): 21 s on 4 vCPUs (AMD EPYC)."]}}